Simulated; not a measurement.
{"formula": "Y2Ti2O7", "space_group": "Fd-3m", "property": "relaxed structure and ground state", "method": {"name": "optB86b-vdW", "program": "VASP 6.6.1", "in_general": "The crystal is relaxed with density functional theory in VASP, a plane-wave PAW code, using optB86b-vdW, a nonlocal van der Waals functional, with spin. DFT starts from a learned potential's guess (PET-MAD or PET-OMat) where that lies near the starting structure, and from the starting structure too where the guess goes far. A few collinear magnetic orders are tried wherever a moment survives, and the relaxation keeps the starting symmetry unless such an order lowers it. All this is at 0 K, for perfectly ordered crystals, without zero-point energy, spin–orbit coupling or a Hubbard U. VASP gives the energies, forces and stresses, and our own optimiser moves the atoms and the cell, with the stress corrected for the finite cutoff."}, "values": {"volume_Å3_per_atom": 11.71, "density_g_per_cm3": 4.97, "formation_energy_eV_per_atom": -3.558, "band_gap_eV": 2.85, "least_direct_gap_eV": 2.86, "magnetic_order": "none"}, "structure": {"origin_choice": 2, "cell": {"a": 10.1}, "sites": [["Y", "16c", 0, 0, 0], ["Ti", "16d", 0.5, 0.5, 0.5], ["O", "8a", 0.125, 0.125, 0.125], ["O", "48f", 0.4199, 0.125, 0.125]], "relaxed_in": "optB86b-vdW", "starting_structure": "a measured one from the Crystallography Open Database", "before_relaxation": {"space_group": "Fd-3m", "origin_choice": 2, "cell": {"a": 10.099}, "sites": [["Y", "16c", 0, 0, 0], ["Ti", "16d", 0.5, 0.5, 0.5], ["O", "8a", 0.125, 0.125, 0.125], ["O", "48f", 0.4247, 0.125, 0.125]]}}, "measured": ["Measured at 293 K: a = 10.099 Å (Chtoun et al., European Journal of Solid State and Inorganic Chemistry 34, 553, 1997; COD 4030878). The relaxed volume is the same. In the measured cell, the relaxed fractional coordinates put every atom within 0.05 Å of its measured place."], "notes_on_the_results": {"notes": ["Relaxed Y₂Ti₂O₇: space group Fd-3m, 22 atoms in the primitive cell, 11.71 Å³ per atom, 4.97 g/cm³", "Neighbours: Y has 8 O (2 at 2.19 and 6 at 2.48 Å, the nearest two 180° apart). Ti has 6 O at 1.96 Å [TiO₆ octahedron, angles 83 to 97°]. O1 has 4 Y at 2.19 Å. O2 has 2 Ti at 1.96 Å (131° apart) and 2 Y at 2.48 Å. The shortest Y–Y distance is 3.57 Å, Y–Ti 3.57 Å and Ti–Ti 3.57 Å.", "Formation energy: −3.558 eV per atom, from hcp Y (space group P6_3/mmc), ω-Ti (space group P6/mmm; optB86b-vdW puts this form 11 meV per atom lower than hcp Ti) and O₂ molecules.", "Magnetism: no moments survive from a start with parallel spins.", "Band gap (optB86b-vdW): 2.85 eV, indirect, from X to Γ. The least direct gap is 2.86 eV, at Γ."]}, "run_times": {"this_calculation": ["VASP, optB86b-vdW single point, 2 runs (22 atoms): 69 s (3×3×3 k-mesh, spin-polarised, light settings) and 2.0 min (5×5×5 k-mesh) on 32 vCPUs (Intel Xeon).", "The learned potential PET-OMat, finite-difference Hessian to precondition DFT's relaxation (22 atoms): 9 s on 4 vCPUs (AMD EPYC).", "VASP, optB86b-vdW relaxation (22 atoms, 3×3×3 k-mesh, 3 steps): 2.3 min on 32 vCPUs (Intel Xeon).", "VASP, optB86b-vdW single point with band energies (22 atoms, 4×4×4 k-mesh, bands at 25 k-points): 3.1 min on 32 vCPUs (Intel Xeon).", "Together these used 4.6 vCPU-hours."]}}